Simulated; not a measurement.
{"formula": "FeTiO3", "space_group": "Cc", "property": "lattice thermal conductivity", "of": {"temperature_K": 600}, "method": {"name": "the phonons' Boltzmann equation with three-phonon, four-phonon and isotope scattering but none by spins, and wave-like tunnelling between branches, on forces from r²SCAN+U", "program": "The DFT code, phono3py 4.13 and FourPhonon 1.3, with our own scripts for the force constants", "known_error": "Our test against measurement left out runs that failed such a check."}, "notes": ["Those differ slightly, which adds to the error of any difference between the runs, and can by itself fail a check.", "The forces are those of the antiferromagnetic state that was calculated, at 0 K. Heat that the spins carry is left out, and so is their scattering of phonons. That scattering would lower the lattice's part, above all where the spins are disordered. In our test at 300 K, MnF₂, MnO and MnTe, and NiO and Fe₂O₃ with a U, came out at 0.7 to 1.4 times their measured conductivities, but Cr₂O₃ at 3.4 times.", "Wavevectors q are in the reciprocal axes of the conventional cell.", "The remaining notes are on the crystal's structure and ground state.", "The measured crystal that matches it was made under high pressure, and may be only metastable at normal pressure.", "A real form can lie above another if it is made at high pressure or temperature. DFT can also misrank two forms, as r²SCAN puts rutile above anatase, and hcp Co above bcc.", "In our tests on oxides, the gap in r²SCAN with a U missed measured ones by 0.5 eV on average, and was about as often too wide as too narrow.", "r²SCAN+U can choose the wrong magnetic order, or give one to a crystal that really has none.", "With a U, an order of the d orbitals can distort a crystal far more than it really does."], "caution": "Some of these results are doubtful; see the notes after them.", "structure": {"cell": {"a": 8.855, "b": 5.16, "c": 5.444, "beta": 122.16}, "sites": [["Fe", "4a", 0, 0.2461, 0], ["Ti", "4a", 0.2087, 0.2448, 0.6403], ["O", "4a", 0.1236, 0.4367, 0.833], ["O", "4a", 0.2498, 0.0687, 0.3311], ["O", "4a", 0.4432, 0.3692, 0.8179]], "relaxed_in": "r²SCAN+U (U = 2.5 eV on Fe and 1.4 eV on Ti)", "starting_structure": "a measured one from the Crystallography Open Database"}, "values": {"conductivity_W_per_m_K": null}, "ground_state": {"method": "r²SCAN+U", "program": "dft", "energy_above_hull_meV_per_atom": 25, "magnetic_order": "antiferromagnetic"}, "notes_on_the_results": {"notes": ["The conductivity isn't settled, since the fitted force constants miss the cubic forces by 30.7%, where the limit is 25%. That is a failure of the fit, which in a magnet or a metal can come of the electrons changing their state as the atoms move.", "The solution itself came to 3.48 W/(m K), as a mean over directions. That and the figures below may be far off, and count as no values. The force constants were fitted to the forces in 142 randomly displaced supercells, with Born charges found by perturbation theory with PBEsol+U, on the crystal as relaxed in that, with a U of 3.5 eV on Fe.", "By direction, the solution came to 3.97 W/(m K) along a, 3.46 along b and 3.52 along c, and its principal values are 2.95, 3.46 and 4.04. The lowest lies 15° from the normal to a and b.", "The heat capacity is 3.67 MJ/(m³ K). In displacements as large as classical thermal motion's, the cubic forces are 24% of the harmonic ones. The strongest bonds set that figure, which says little of a loosely held atom. Over all the modes, most of which carry little heat, the phonons' widths are on average 5.9% of their frequencies. Four-phonon collisions make 8% of the scattering of those that carry the heat.", "Half of the heat is carried by phonons below 82 cm⁻¹, and nine tenths below 247, in a spectrum that reaches 759. Half is carried by free paths of over 11 nm, in modes that hold 0.69% of the heat capacity. Half is carried by phonons that are faster than 3.8 km/s, and half by those that live longer than 2.4 ps. These medians follow whichever modes still carry the heat, so more scattering can raise them.", "By frequency, in steps of 50 cm⁻¹ from zero, the shares of the heat are 22, 37, 20, 4, 7, 2, 2 and 1%, with 4% above 400. By branch, counted from the lowest at each wavevector, the first 6 carry 22, 31, 26, 1, 1 and 2%, and the other 24 together 18%.", "These are the 8 modes with the largest shares of the heat on this mesh of 990 wavevectors, each with its number of equivalent wavevectors, its frequency, speed and lifetime, and their joint share: branch 3 at q = (0, 0, 1/9), ×2, 59 cm⁻¹, 7.2 km/s, 12 ps, 3.7%; branch 3 at q = (0, 1/11, 0), ×2, 47 cm⁻¹, 7.6 km/s, 10 ps, 2.5%; branch 3 at q = (1/5, 0, −1/9), ×2, 69 cm⁻¹, 8.1 km/s, 6.2 ps, 2.5%; branch 2 at q = (0, 1/11, 0), ×2, 24 cm⁻¹, 4.0 km/s, 32 ps, 2.2%; branch 2 at q = (0, 1/11, 1/9), ×4, 39 cm⁻¹, 4.0 km/s, 14 ps, 2.2%; branch 3 at q = (1/5, 1/11, 0), ×4, 82 cm⁻¹, 7.3 km/s, 3.9 ps, 2.1%; branch 3 at q = (1/5, 1/11, −1/9), ×4, 80 cm⁻¹, 7.5 km/s, 3.5 ps, 1.9%; branch 3 at q = (0, 1/11, 1/9), ×4, 73 cm⁻¹, 6.9 km/s, 4.1 ps, 1.9%. The modes nearest Γ also stand for the longer waves that the mesh misses, so their shares, and those of the lowest frequencies, depend on the mesh.", "It would be 7% higher without four-phonon scattering, the same with one isotope of each element, and the same by relaxation times. Tunnelling between modes gives 25% of it, or 0.87 W/(m K), which is left out of the shares of the heat above. Our own correction for the longest sound waves, which phono3py's mesh samples poorly, gives 10% of the conductivity. In grains of 100 nm, whose walls scatter every phonon, it is 3.02 W/(m K), or 87% as much. That includes 0.87 W/(m K) of tunnelling, which was calculated again with the walls' scattering added to the modes' widths. Of the heat in those grains, tunnelling aside, half is carried below 95 cm⁻¹ and nine tenths below 275, and the lowest three branches carry 74%. With tunnelling, the conductivity within such a grain is 3.49 W/(m K) along a, 2.97 along b and 3.04 along c. Tunnelling isn't calculated again for the mean values without four-phonon scattering and with one isotope of each element, but is held at 0.87 W/(m K).", "By the fitted force constants, the lowest optical mode at Γ is 167 cm⁻¹, with 86% of its kinetic energy on Fe and 12% on Ti; and the lowest mode of the waves that double the cell, at q = (0, 0, 1/2), is 110 cm⁻¹, with 51% of its kinetic energy on Fe, 26% on Ti and 23% on O. A mode can be low because its atoms are heavy, so these shares needn't show which atom is held most loosely.", "At 600 K its phonons are strongly damped. Heat then also shifts their frequencies, which is left out, and can change the value by a third or more.", "A separate calculation of its harmonic spectrum, by frozen waves, found no imaginary mode at its own wavevectors.", "The remaining notes are on the crystal's structure and ground state.", "The crystal's relaxation began in space group R3c with 10 atoms in the primitive cell, and didn't keep that symmetry.", "The crystal lies 25 meV per atom above another structure of this formula, one from the Materials Project in space group P-1."]}, "run_times": {"this_property": ["Drawing of randomly displaced supercells: 2 s on 4 vCPUs (AMD EPYC).", "r²SCAN+U single point, 13 runs (spin-polarised): from 20 s (30 atoms, 18 k-points) to 6.2 min (50 atoms, 50 k-points) on 16 vCPUs (AMD EPYC), summing to 18 min.", "r²SCAN+U single point, 128 runs (spin-polarised): from 50 s (30 atoms, 18 k-points) to 12 min (50 atoms, 12 k-points) on 4 vCPUs, summing to 7.2 h.", "r²SCAN+U single point, with its SCF unconverged, 5 runs (spin-polarised): from 5.7 min (40 atoms, 12 k-points) to 28 min (50 atoms, 12 k-points) on 4 vCPUs, summing to 76 min.", "r²SCAN+U single point, 5 runs (spin-polarised): from 2.5 min (40 atoms, 12 k-points) to 12 min (50 atoms, 12 k-points) on 16 vCPUs (AMD EPYC), summing to 32 min.", "PBEsol+U single point, 4 runs (10 atoms, spin-polarised): from 8 s (48 k-points, light settings) to 22 s (96 k-points) on 4 vCPUs (Intel Xeon), summing to 58 s.", "PBEsol+U search for the lowest filling of the orbitals, 2 runs (10 atoms, 3×3×3 k-mesh, spin-polarised, light settings): 13 to 20 s each on 4 vCPUs (Intel Xeon).", "PBEsol+U relaxation (10 atoms, 96 k-points, spin-polarised, 9 steps): 62 s on 4 vCPUs (AMD EPYC).", "PBEsol+U relaxation (10 atoms, 384 k-points, spin-polarised, 2 steps): 25 s on 16 vCPUs (AMD EPYC).", "PBEsol+U single point with band energies, 3 runs (10 atoms, 384 k-points, spin-polarised): from 30 s (bands at 75 k-points) to 83 s (bands at 262 k-points) on 4 vCPUs, summing to 2.8 min.", "PBEsol+U DFPT permittivity and Born charges with their ground state (10 atoms, 144 k-points, 384-point k-mesh for the field's response in a reduced basis, 768-point k-mesh for the sum of the electric susceptibility, spin-polarised): 3.9 min on 16 vCPUs (Intel Xeon).", "phono3py and FourPhonon, phonon Boltzmann transport with three-phonon scattering and randomly sampled four-phonon processes, after a fit of force constants to given forces (10 atoms, 990 three-phonon q-points): 4.6 min on 16 vCPUs (AMD EPYC).", "Together these used 50 vCPU-hours."]}}